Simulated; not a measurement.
{"formula": "CaLa3Y3", "space_group": "P-1", "property": "orbital make-up of the electronic states", "method": {"name": "r²SCAN, with Löwdin's projections of the states", "program": "our DFT code", "known_error": "In our tests on 61 crystals, our DFT code and VASP agreed within 0.05 eV on a centre and 1 point on a share nine times in ten, but another choice of orbitals often changes a share by 10 to 60% of itself, and typically moves a centre by 0.1 eV, or by 0.3 for an early metal's d and 0.7 for a metal's p."}, "notes": ["Our DFT code projects the states on free atoms' orbitals, made orthogonal by Löwdin's method, and our own script averages over energy, so counts and shares are approximate.", "A shell's centre is the mean energy of the middle 80% of its filled states, over all its element's atoms, and its marks are the means around their 10% and 90% points. Its count includes its share of the bonds, so a formally empty shell has one too.", "Energies are from the Fermi level, and states are counted down to −12 eV, or −17 for La 5d and Y 4d. A shell may have gaps between its marks, so its centre is a mean and needn't be a level. Weight in a distant band can pull a mark far out, and the centre too.", "Densities of states are of both spins, and are converged to about 5%, except beside narrow peaks and in dips. Those at the Fermi level are averaged over about 0.1 eV, so beside a steep edge they take in its tail.", "The rest of the states lies in shells that aren't named, such as most elements' outer s, or in no orbital, as between the atoms. Most metals' empty p shells aren't projected on, so their neighbours' counts and shares take in part of that weight.", "The empty d shell of Ca is projected on for the shares, and not for the counts.", "The d shells of Ca, La and Y are wide enough to take in part of the neighbours' states, so their weight in the filled states and at the Fermi level can be too high.", "The f shell of La is empty in the free atom, so its count is mixed in from other states, and its weight in the filled states and at the Fermi level depends much on the projection."], "caution": "The crystal's structure or ground state is in some doubt; see the notes after the results.", "values": {"filled_shells": {"La 5d": {"electrons_per_atom": 2.5, "centre_eV": -0.95, "lower_mark_eV": -1.9, "upper_mark_eV": -0.2}, "La 4f": {"electrons_per_atom": 0.1, "centre_eV": -0.57, "lower_mark_eV": -1.4, "upper_mark_eV": -0.1}, "Y 4d": {"electrons_per_atom": 1.9, "centre_eV": -0.82, "lower_mark_eV": -1.7, "upper_mark_eV": -0.2}}, "states_at_the_fermi_level_per_eV_per_atom": 1.14, "mean_states_per_eV_per_atom_in_ranges_from_the_fermi_level": {"−1.5 to 0 eV": 1.3, "−0.3 to 0 eV": 1.17, "0 to 0.3 eV": 1.2, "0 to 1.5 eV": 1.64}, "shares_at_the_fermi_level_percent": {"Y 4d": 41, "La 5d": 37, "Ca 3d": 6, "La 4f": 4, "the rest": 12}, "states_at_the_fermi_level_per_eV_per_atom_of_its_element": {"Ca 3d": 0.45, "La 5d": 0.99, "La 4f": 0.11, "Y 4d": 1.08}}, "structure": {"cell": {"a": 6.527, "b": 8.853, "c": 9.603, "alpha": 85.25, "beta": 90.03, "gamma": 68.8}, "sites": [["Ca", "2i", 0.0491, 0.0772, 0.3233], ["La", "2i", 0.0981, 0.6362, 0.3932], ["La", "2i", 0.1999, 0.7783, 0.0406], ["La", "2i", 0.3785, 0.0744, 0.8177], ["Y", "2i", 0.2384, 0.3619, 0.1016], ["Y", "2i", 0.3336, 0.5024, 0.7486], ["Y", "2i", 0.4646, 0.2228, 0.4609]], "relaxed_in": "r²SCAN", "starting_structure": "a calculated one from the Alexandria database"}, "ground_state": {"method": "r²SCAN", "program": "our DFT code", "energy_above_hull_meV_per_atom": 48, "magnetic_order": "antiferromagnetic"}, "notes_on_the_results": {"notes": ["Within 1.5 eV of the Fermi level the density of states, per eV and atom and averaged over about 0.1 eV, is highest (2.48) at the upper end of that range. Within 1.5 eV of the Fermi level it is lowest (0.96) at the lower end of that range.", "The remaining notes are on the crystal's structure and ground state.", "DFT often gives a metal weak moments that the real one lacks, so this one's may not be real."]}, "run_times": {"this_property": ["Our DFT code, r²SCAN single point with density of states, with its SCF unconverged, 2 runs (28 atoms, 72 k-points, 280-point k-mesh for the density of states, spin-polarised): 39 to 49 min each on 16 vCPUs (AMD EPYC).", "Our DFT code, r²SCAN single point with density of states, 2 runs (28 atoms, 72 k-points, 280-point k-mesh for the density of states, spin-polarised): 33 to 44 min each on 32 vCPUs (Intel Xeon).", "Together these used 64 vCPU-hours.", "Of these, the runs added for the analysis of the shells (methods run: r²SCAN) used 36 vCPU-hours.", "Of these, the runs added for the analysis of the Fermi level (methods run: r²SCAN) used 28 vCPU-hours.", "A calculation may also rest on runs that weren't added for it."]}}